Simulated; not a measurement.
{"series": "Single impacts of F at 5 eV on a monolayer of MoS₂, along the normal", "what_changes": "the aim", "about": "These values are gathered from the members' own records, and the series may have further members that aren't given here. A pair of members is compared in the methods that have both. The methods disagree on it if two put it in opposite orders, each by more than any stated margin, and it's otherwise too close to tell if one is within that margin. Signs are counted likewise. A percentage is null where the mean size is within the margin. Agreement between methods doesn't show that they're right.", "quantities": [{"quantity": "the share of its energy that the projectile takes away, in %", "methods_and_checks": ["Each value is from one trajectory of a neutral atom into a slab at rest, by Born–Oppenheimer dynamics in VASP in the functional that is named. It hasn't been checked against measurements. The periodic cells are small, which can change what leaves and the damage. Such cells were tested against much larger ones with Ar, on a learned potential. Where either cell lost an atom off its top, both lost as many in about 70%. The counts of broken bonds differed by 28% of their mean. Bonds are judged by distance."], "members": [{"member": "a point 0.1 Å from the highest Mo atom", "note": "In r²SCAN: The F stays, and once relaxed lies 1.8 Å above the host's top, bonded to 1 S (1.87 Å). Nothing leaves within 678 fs. Once relaxed, the slab's remaining atoms are within 0.1 Å of their places, and no bond between them is broken or new.", "r²SCAN": 0.0}, {"member": "point 1 of an evenly scattered sequence", "note": "In r²SCAN: The F stays, and once relaxed lies 1.8 Å above the host's top, bonded to 1 S (1.87 Å). Nothing leaves within 702 fs. Once relaxed, the slab's remaining atoms are within 0.1 Å of their places, and no bond between them is broken or new. Its own record lists a doubt.", "r²SCAN": 0.0}]}, {"quantity": "the projectile's greatest depth beneath the host's highest atom, in Å", "methods_and_checks": ["Each value is from one trajectory of a neutral atom into a slab at rest, by Born–Oppenheimer dynamics in VASP in the functional that is named. It hasn't been checked against measurements."], "members": [{"member": "a point 0.1 Å from the highest Mo atom", "r²SCAN": -0.28}, {"member": "point 1 of an evenly scattered sequence", "note": "Its own record lists a doubt.", "r²SCAN": -0.31}]}, {"quantity": "the greatest kinetic energy of any of the slab's atoms, in eV", "methods_and_checks": ["Each value is from one trajectory of a neutral atom into a slab at rest, by Born–Oppenheimer dynamics in VASP in the functional that is named. It hasn't been checked against measurements."], "members": [{"member": "a point 0.1 Å from the highest Mo atom", "r²SCAN": 2.15}, {"member": "point 1 of an evenly scattered sequence", "note": "Its own record lists a doubt.", "r²SCAN": 1.18}]}, {"quantity": "the potential energy at the step with the greatest force on the projectile, in eV", "methods_and_checks": ["Single points in VASP on structures from one r²SCAN trajectory for each member, counted from the slab at rest and the projectile far away. All the methods share those structures, and what an impact leaves is partly chance, so their agreement doesn't make a jump between members a trend. No such energy has been checked against a measurement."], "members": [{"member": "a point 0.1 Å from the highest Mo atom", "r²SCAN": 2.95, "r²SCAN+rVV10": 2.88, "PBEsol": 2.36, "RPBE": 3.03}, {"member": "point 1 of an evenly scattered sequence", "note": "Its own record lists a doubt.", "r²SCAN": 2.97, "r²SCAN+rVV10": 2.87, "PBEsol": 2.23, "RPBE": 3.44, "HSE06": 3.05}], "agreement": {"margin": 0.2, "all methods": {"on_each_member's_sign": {"agree": 2, "disagree": 0}, "on_each_pair's_order": {"agree": 0, "disagree": 0, "too_close_to_tell": 1}}, "r²SCAN+rVV10 against r²SCAN": {"on_each_member's_sign": {"agree": 2, "disagree": 0}, "on_each_pair's_order": {"agree": 0, "disagree": 0, "too_close_to_tell": 1}, "mean_difference": -0.085, "mean_absolute_difference_as_percent_of_the_mean_size": 2.9, "mean_absolute_difference_in_changes_between_members_as_percent_of_their_mean_size": null}, "PBEsol against r²SCAN": {"on_each_member's_sign": {"agree": 2, "disagree": 0}, "on_each_pair's_order": {"agree": 0, "disagree": 0, "too_close_to_tell": 1}, "mean_difference": -0.665, "mean_absolute_difference_as_percent_of_the_mean_size": 22.5, "mean_absolute_difference_in_changes_between_members_as_percent_of_their_mean_size": null}, "RPBE against r²SCAN": {"on_each_member's_sign": {"agree": 2, "disagree": 0}, "on_each_pair's_order": {"agree": 0, "disagree": 0, "too_close_to_tell": 1}, "mean_difference": 0.275, "mean_absolute_difference_as_percent_of_the_mean_size": 9.3, "mean_absolute_difference_in_changes_between_members_as_percent_of_their_mean_size": null}}}, {"quantity": "the lasting energy of the relaxed slab and of all that left it, in eV", "methods_and_checks": ["Single points in VASP on structures from one r²SCAN trajectory for each member, counted from the slab at rest and the projectile far away. All the methods share those structures, and what an impact leaves is partly chance, so their agreement doesn't make a jump between members a trend. No such energy has been checked against a measurement. The periodic cells are small, which can change what leaves and the damage. Such cells were tested against much larger ones with Ar, on a learned potential. Where either cell lost an atom off its top, both lost as many in about 70%. The counts of broken bonds differed by 28% of their mean. Bonds are judged by distance."], "members": [{"member": "a point 0.1 Å from the highest Mo atom", "note": "One k-point couples the damage to its periodic images, so each method's value includes +0.00 eV, by which a shifted 2×2 mesh changes r²SCAN's on the same structures.", "r²SCAN": -1.29, "r²SCAN+rVV10": -1.36, "PBEsol": -1.88, "RPBE": -1.32}, {"member": "point 1 of an evenly scattered sequence", "note": "One k-point couples the damage to its periodic images, so each method's value includes +0.00 eV, by which a shifted 2×2 mesh changes r²SCAN's on the same structures. Its own record lists a doubt.", "r²SCAN": -1.3, "r²SCAN+rVV10": -1.37, "PBEsol": -1.89, "RPBE": -1.33}], "agreement": {"margin": 0.3, "all methods": {"on_each_member's_sign": {"agree": 2, "disagree": 0}, "on_each_pair's_order": {"agree": 0, "disagree": 0, "too_close_to_tell": 1}}, "r²SCAN+rVV10 against r²SCAN": {"on_each_member's_sign": {"agree": 2, "disagree": 0}, "on_each_pair's_order": {"agree": 0, "disagree": 0, "too_close_to_tell": 1}, "mean_difference": -0.07, "mean_absolute_difference_as_percent_of_the_mean_size": 5.4, "mean_absolute_difference_in_changes_between_members_as_percent_of_their_mean_size": null}, "PBEsol against r²SCAN": {"on_each_member's_sign": {"agree": 2, "disagree": 0}, "on_each_pair's_order": {"agree": 0, "disagree": 0, "too_close_to_tell": 1}, "mean_difference": -0.59, "mean_absolute_difference_as_percent_of_the_mean_size": 45.6, "mean_absolute_difference_in_changes_between_members_as_percent_of_their_mean_size": null}, "RPBE against r²SCAN": {"on_each_member's_sign": {"agree": 2, "disagree": 0}, "on_each_pair's_order": {"agree": 0, "disagree": 0, "too_close_to_tell": 1}, "mean_difference": -0.03, "mean_absolute_difference_as_percent_of_the_mean_size": 2.3, "mean_absolute_difference_in_changes_between_members_as_percent_of_their_mean_size": null}}}]}